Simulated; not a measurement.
{"formula": "Rb3Fe2S4", "space_group": "Pnma", "property": "magnetic ground state among collinear orders", "method": {"name": "r²SCAN+rVV10", "program": "dft", "known_error": "On insulators without a U in our tests, it told rightly whether a magnet has a net moment or is an antiferromagnet in 124 of 135, missed measured ordered moments by 0.4 μB on average, and gave an order to 9 of 22 that really have none. Its competing phases and elements may have used any of our builds. Put on one zero, their energies agreed within 0.13 meV per atom in nine of ten, but about one magnetic run in fifty ended in another state."}, "notes": ["The moments are spins alone, and a site's is that within a sphere whose radius is about 0.4 of its atom's shortest bond.", "A label such as S3 counts that element's sites, in the structure's order.", "Without a U, the gap in r²SCAN+rVV10 of a compound with moments on an open d shell can be several times too narrow."], "caution": "Some of these results are doubtful; see the notes after them.", "values": {"magnetic_order": "antiferromagnetic", "kind_of_order_is_decided_in_this_method": true, "net_moment_μB_per_formula_unit": 0.0, "site_moments_μB": {"Fe": [3.37, -3.37], "S3": [0.17, -0.17]}, "list_of_orders": [{"order": "spins opposed in none of the Fe–Fe pairs at 2.63 Å, all at 3.10 Å and all at 6.40 Å", "energy_meV_per_magnetic_atom": -135}, {"order": "spins opposed in none of the Fe–Fe pairs at 2.63 Å, all at 3.10 Å and half at 6.40 Å", "energy_meV_per_magnetic_atom": -134}, {"order": "spins opposed in none of the Fe–Fe pairs at 2.63 Å, all at 3.10 Å and none at 6.40 Å", "energy_meV_per_magnetic_atom": -134}, {"order": "spins opposed in half of the Fe–Fe pairs at 2.63 Å, half at 3.10 Å and half at 6.40 Å", "energy_meV_per_magnetic_atom": -119}, {"order": "the ground state's order (spins opposed in all of the Fe–Fe pairs at 2.63 Å, none at 3.10 Å and none at 6.40 Å)", "energy_meV_per_magnetic_atom": -105}, {"order": "parallel spins", "energy_meV_per_magnetic_atom": 0}]}, "structure": {"cell": {"a": 7.357, "b": 10.992, "c": 11.912}, "sites": [["Rb", "4c", 0.0815, 0.25, 0.2291], ["Rb", "8d", 0.0666, 0.0707, 0.8624], ["Fe", "8d", 0.0517, 0.1234, 0.5309], ["S", "4c", 0.2811, 0.25, 0.4698], ["S", "4c", 0.4148, 0.25, 0.8449], ["S", "8d", 0.1488, 0.555, 0.6076]], "relaxed_in": "r²SCAN+rVV10", "starting_structure": "a calculated one from the Materials Project"}, "ground_state": {"method": "r²SCAN+rVV10", "program": "dft", "energy_above_hull_meV_per_atom": 0}, "notes_on_the_results": {"notes": ["By their coarse meshes of k-points, the list's energies can be several meV off.", "Spins are opposed in all of the Fe–Fe pairs at 2.78 Å and in none at 2.91 Å. The spins form (010) layers 2.8 Å apart, two up and two down.", "This is the lowest state found from 34 collinear starts. The list's distances and energies, per Fe, are from rougher runs with fewer k-points, on the structure relaxed from parallel spins. With the two compared states relaxed and with the full k-points, this state lies 166 meV per Fe below parallel spins. The order that is lowest in the list ends 4.3 meV per Fe above this one. The list leaves out further states, from −103 up."]}}